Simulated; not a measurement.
{"formula": "TlAgMnBr6", "space_group": "P312", "property": "plasma frequency and Fermi velocity", "method": {"name": "r²SCAN+U+rVV10 (U = 1.7 eV on Mn)", "program": "The DFT code and BoltzTraP2 26.3.1", "known_error": "In our tests on 28 metals, its plasma frequencies missed the measured ones by 13% in the median and were mostly too high, most of all in the magnets Fe and FeSn, at 1.7 and 2.6 times the measured."}, "notes": ["BoltzTraP2 interpolated the bands from 340 irreducible k-points. The sums over the Fermi surface are at 300 K, without spin–orbit coupling. The plasma frequency is Drude's, unscreened. All electrons are taken to have one mean free path λ, which isn't calculated. Correlations that make electrons heavier are left out.", "These figures depend on the U, and this method can leave a real Mott insulator metallic.", "These are the figures of the magnetic order that is given, and can change much with that order.", "The remaining notes are on the crystal's structure and ground state.", "r²SCAN+U+rVV10 can choose the wrong magnetic order, or give one to a crystal that really has none."], "caution": "Some of these results are doubtful; see the notes after them.", "structure": {"cell": {"a": 6.817, "c": 6.267}, "sites": [["Tl", "1a", 0, 0, 0], ["Ag", "1d", "1/3", "2/3", 0.5], ["Mn", "1f", "2/3", "1/3", 0.5], ["Br", "6l", 0.3475, 0.0084, 0.7491]], "relaxed_in": "r²SCAN+U+rVV10 (U = 1.7 eV on Mn)", "starting_structure": "a calculated one from the Alexandria database"}, "values": {"plasma_frequency_eV": 0.76, "rms_fermi_velocity_1e5_m_per_s": 2.48, "resistivity_times_mean_free_path_1e-16_ohm_m2": 298, "lowest_plasma_frequency_eV": 0.75, "highest_plasma_frequency_eV": 0.79, "resistivity_times_mean_free_path_along_best_axis_1e-16_ohm_m2": 275, "resistivity_times_mean_free_path_along_worst_axis_1e-16_ohm_m2": 311}, "ground_state": {"method": "r²SCAN+U+rVV10", "program": "dft", "energy_above_hull_meV_per_atom": 48, "magnetic_order": "antiferromagnetic", "kind_of_order_is_decided_in_this_method": false}, "notes_on_the_results": {"notes": ["The plasma frequency is 0.75 eV in the ab plane and 0.79 along c, with a root mean square of 0.76. On their own k-mesh, these sums have 0.10 states per eV and atom at the Fermi level.", "The resistivity times λ is 311 × 10⁻¹⁶ Ω m² in the ab plane and 275 along c, with a harmonic mean of 298.", "In this method it has few carriers, whose number rests on a slight overlap of the bands, so these figures are only rough.", "The remaining notes are on the crystal's structure and ground state.", "The magnetic order is undecided, since the lowest states are too close to rank with confidence.", "The crystal comes out as a metal with its U, which suits insulators: a U favours moments, and an order of charges or orbitals that would open a gap can be missed."]}, "run_times": {"this_property": ["r²SCAN+U+rVV10 single point with band energies, 5 runs (18 atoms, 256 k-points, spin-polarised): from 81 s (bands at 51 k-points) to 3.7 min (bands at 340 k-points) on 16 vCPUs (Intel Xeon), summing to 14 min.", "BoltzTraP2, band interpolation and Boltzmann transport, 3 runs (18 atoms): from 3 s (10 bands, 51 irreducible k-points) to 4 s (12 bands, 140 irreducible k-points) on 4 vCPUs (AMD EPYC), summing to 10 s.", "Together these used 3.7 vCPU-hours."]}}